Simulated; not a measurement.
{"formula": "Sr5Ir6O18", "space_group": "Im-3", "property": "relaxed structure and formation energy", "method": {"name": "r²SCAN", "program": "our DFT code", "known_error": "On oxides and halides in our tests, it missed measured formation enthalpies by 0.07 eV per atom and volumes by 1% on average. Its competing phases and elements may have used any of our builds. Put on one zero, their energies agreed within 0.13 meV per atom in nine of ten, but about one magnetic run in fifty ended in another state."}, "notes": ["DFT took every step of the relaxation. No distortion of lower symmetry was looked for, except any that an order of spins or orbitals brings, so the crystal may be unstable against one.", "The hull is built from a list of measured and predicted phases of these elements, in the same method. Most of those were relaxed by a learned potential and then loosely by DFT, which in a few left the potential's cell as it was.", "In our tests the cohesive energies of 22 transition metals missed by 0.4 eV per atom on average, and a compound carries its elements' errors in proportion.", "The states at the Fermi level are averaged over about 0.1 eV.", "A label such as Sr1 counts that element's sites, in the structure's order.", "The formation energy is relative to fcc Sr (ferromagnetic in r²SCAN, unlike the real metal; the moments lower that metal by about 8 meV per Sr atom), fcc Ir and O₂ molecules."], "caution": "Some of these results are doubtful; see the notes after them.", "values": {"formation_energy_eV_per_atom": -1.58, "energy_above_hull_meV_per_atom": 148, "cohesive_energy_eV_per_atom": 5.13, "band_gap_eV": 0.0, "states_at_fermi_level_per_eV_per_atom": 0.46, "unenhanced_sommerfeld_coefficient_mJ_per_K2_per_mol_of_atoms": 1.08, "density_g_per_cm3": 7.77, "volume_Å3_per_atom": 13.85, "magnetic_order": "none", "formation_energy_with_spin_orbit_eV_per_atom": -1.615, "band_gap_with_spin_orbit_eV": 0.0, "states_at_fermi_level_with_spin_orbit_per_eV_per_atom": null, "dimensions_of_bonding": 3, "is_polar": false, "nearest_neighbours_Å": {"Ir–O": 1.96, "Sr–O": 2.48}, "neighbours": {"Sr1": "6 O at 3.22 Å [SrO₆ octahedron]", "Sr2": "6 O at 2.48 Å", "Ir": "6 O (2 at 1.96, 2 at 1.97 and 2 at 2.03 Å) [IrO₆ octahedron, angles 85 to 102°]", "O1": "2 Ir at 2.03 Å (91° apart) and 1 Sr at 3.22 Å", "O2": "2 Ir at 1.96 and 1.97 Å (127° apart) and 2 Sr at 2.48 Å"}, "shortest_distances_of_other_pairs_Å": {"Ir–Ir": 2.89, "Sr–Ir": 3.4}, "lowest_mixture_of_other_formulas": [{"formula": "Sr5Ir3O12", "space_group": "P-62m", "share_of_atoms": 0.69, "formation_energy_eV_per_atom": -2.079, "structure_is_by_analogy": true}, {"formula": "IrO2", "space_group": "P4_2/mnm", "share_of_atoms": 0.31, "formation_energy_eV_per_atom": -0.949, "structure_is_from": "the Materials Project"}], "energy_above_that_mixture_meV_per_atom": 148, "lower_form_from_a_second_start": {"space_group": "C2/m", "cell": {"a": 29.17, "b": 9.262, "c": 13.026, "beta": 116.44}, "sites": [["Sr", "2a", 0, 0, 0], ["Sr", "2d", 0, 0.5, 0.5], ["Sr", "4e", 0.25, 0.25, 0], ["Sr", "4f", 0.25, 0.25, 0.5], ["Sr", "4i", 0.196, 0, 0.6988], ["Sr", "8j", 0.0017, 0.2386, 0.7651], ["Sr", "8j", 0.1087, 0.2846, 0.608], ["Sr", "8j", 0.1382, 0.2745, 0.1398], ["Ir", "4i", 0.0361, 0, 0.4648], ["Ir", "4i", 0.0887, 0, 0.7664], ["Ir", "4i", 0.1582, 0, 0.9845], ["Ir", "4i", 0.213, 0, 0.2862], ["Ir", "4i", 0.2844, 0, 0.2131], ["Ir", "4i", 0.3417, 0, 0.5203], ["Ir", "4i", 0.4121, 0, 0.725], ["Ir", "4i", 0.465, 0, 0.0318], ["Ir", "8j", 0.123, 0.1436, 0.3733], ["Ir", "8j", 0.1246, 0.3569, 0.8702], ["O", "4g", 0, 0.3296, 0], ["O", "4h", 0, 0.1739, 0.5], ["O", "4i", 0.0142, 0, 0.6961], ["O", "4i", 0.0782, 0, 0.9123], ["O", "4i", 0.0796, 0, 0.2467], ["O", "4i", 0.0988, 0, 0.6228], ["O", "4i", 0.1538, 0, 0.1308], ["O", "4i", 0.1648, 0, 0.4975], ["O", "4i", 0.1662, 0, 0.8392], ["O", "4i", 0.2344, 0, 0.0502], ["O", "4i", 0.2663, 0, 0.4515], ["O", "4i", 0.3332, 0, 0.0096], ["O", "4i", 0.3366, 0, 0.6675], ["O", "4i", 0.3393, 0, 0.3697], ["O", "4i", 0.4087, 0, 0.8728], ["O", "4i", 0.4182, 0, 0.2691], ["O", "4i", 0.4196, 0, 0.5714], ["O", "4i", 0.4869, 0, 0.8004], ["O", "8j", 0.0688, 0.1599, 0.4239], ["O", "8j", 0.0737, 0.349, 0.9347], ["O", "8j", 0.0841, 0.2126, 0.7557], ["O", "8j", 0.0853, 0.2865, 0.256], ["O", "8j", 0.1623, 0.2832, 0.4959], ["O", "8j", 0.1636, 0.2148, 0.9908], ["O", "8j", 0.1774, 0.3359, 0.8135], ["O", "8j", 0.1784, 0.1572, 0.3261], ["O", "8j", 0.2468, 0.1651, 0.2445]]}}, "structure": {"cell": {"a": 9.296}, "sites": [["Sr", "2a", 0, 0, 0], ["Sr", "8c", 0.25, 0.25, 0.25], ["Ir", "12e", 0.1557, 0, 0.5], ["O", "12d", 0.3464, 0, 0], ["O", "24g", 0, 0.3359, 0.2896]], "relaxed_in": "r²SCAN", "before_relaxation": {"source": "a calculated one from the Materials Project", "space_group": "Im-3", "cell": {"a": 9.407}, "sites": [["Sr", "2a", 0, 0, 0], ["Sr", "8c", 0.25, 0.25, 0.25], ["Ir", "12e", 0.1553, 0, 0.5], ["O", "12d", 0.3479, 0, 0], ["O", "24g", 0, 0.3349, 0.2886]]}}, "notes_on_the_results": {"notes": ["The values with spin–orbit coupling rest on a further run, with no atom moved. All the others leave it out. In our tests on six compounds, our DFT code and VASP differed by 0.01 eV per atom on average in the coupling's effect on the formation energy. The states vary steeply with energy near the Fermi level, so their average can be far from the density at that level itself.", "Through its 6 O, Sr1 shares corners with 12 Ir. Through its 6 O, Sr2 shares edges with 6 Ir, and corners with 6 Sr (Sr–O–Sr 139°). Through its 6 O, Ir shares edges with 4 Sr and 1 Ir, and corners with 2 Sr and 4 Ir (Ir–O–Ir 127°).", "Started from a learned potential's guess instead, DFT relaxes the crystal into another form, with space group C2/m and 13.58 Å³ per atom, which is 33 meV per atom lower, and which the energy above the hull doesn't count. That form is ferromagnetic, with moments of up to 0.63 μB within atomic spheres.", "Neighbours in that form: Sr1 has 6 O (2 at 2.97, 2 at 3.01 and 2 at 3.05 Å) [SrO₆ octahedron]. Sr2 has 6 O (2 at 2.88, 2 at 2.89 and 2 at 3.02 Å) [SrO₆ octahedron, angles 86 to 94°]. Sr3 has 12 O (6 at 2.49 to 2.54 and 6 at 3.32 to 3.34 Å). Sr4 has 6 O (2 at 2.45, 2 at 2.50 and 2 at 2.55 Å) [6 more O at 3.38 to 3.41 Å]. Sr5 has 3 O (1 at 2.35, 1 at 2.36 and 1 at 2.55 Å) [SrO₃, flat, with angles of 65, 76 and 140°; 4 more O at 3.44 to 3.54 Å]. Sr6 and Sr8 have 9 O (6 at 2.43 to 2.60 and 3 at 3.01 to 3.21 Å) [more O from 3.48 Å]. Sr7 has 9 O at 2.43 to 3.02 Å. Ir1, Ir2, Ir3, Ir4, Ir5, Ir6, Ir7, Ir8, Ir9 and Ir10 have 6 O at 1.93 to 2.14 Å and 1 Ir at 2.52 to 2.66 Å [IrO₆ octahedron, angles 80 to 104°]. O1, O2, O4, O5, O16 and O17 have 2 Ir at 2.02 to 2.14 Å (75 to 81° apart) and 3 Sr at 2.88 to 3.20 Å. O3, O7, O10, O11, O14, O15, O18, O19, O20, O21, O22, O23, O24, O25 and O26 have 2 Ir at 1.93 to 2.02 Å (125 to 135° apart) and 2 Sr at 2.43 to 2.60 Å. O6 has 2 Ir at 2.02 and 2.06 Å (120° apart) and 3 Sr (1 at 2.55 and 2 at 2.67 Å). O8 and O9 have 2 Ir at 2.01 to 2.03 Å (82° apart) and 1 Sr at 2.35 to 2.36 Å. O12 and O27 have 2 Ir at 2.00 to 2.03 Å (82 to 83° apart) and 4 Sr at 3.01 to 3.44 Å. O13 has 2 Ir at 1.99 Å (79° apart) and 2 Sr at 3.09 Å. The shortest Sr–Ir distance is 3.30 Å and Sr–Sr 3.47 Å.", "The other values and the later notes are of the crystal, and not of that form.", "Another structure of this formula, one from the Materials Project in space group Im-3 too, with much the same sites but 2% smaller in volume, lies 18 meV per atom below the crystal. That structure has a formation energy of −1.598 eV per atom and 13.5 Å³ per atom, and is listed with 29 atoms in its primitive cell. On its own mesh of k-points, that structure's gap is zero in r²SCAN (a full calculation may find another magnetic order, and a gap that differs by about 1 eV).", "No state is clearly lower than this one, of those found from ten collinear starts."]}, "run_times": {"relaxation_and_ground_state": ["The learned potential PET-MAD, first guess at the structure, which DFT may not use (29 atoms): 12 s on 4 vCPUs (Intel Xeon).", "Our DFT code, r²SCAN single point, 9 runs (29 atoms): from 9 s (4×4×4 k-mesh, light settings) to 2.5 min (4×4×4 k-mesh, spin-polarised, light settings) on 4 vCPUs, summing to 7.9 min.", "Our DFT code, r²SCAN single point, 6 runs: from 6 s (29 atoms, 6×6×6 k-mesh) to 37 s (58 atoms, 32 k-points, spin-polarised, light settings) on 16 vCPUs, summing to 2.0 min.", "Our DFT code, r²SCAN single point, 2 runs (spin-polarised, light settings): 3 s (58 atoms, 32 k-points) and 5 s (29 atoms, 4×4×4 k-mesh) on one H100 GPU.", "Our DFT code, r²SCAN relaxation (29 atoms, 5×5×5 k-mesh, spin-polarised, 6 steps): 4 s on one H100 GPU.", "Our DFT code, r²SCAN relaxation, 3 runs (29 atoms): from 20 s (5×5×5 k-mesh, 3 steps) to 56 s (32 k-points, spin-polarised, 6 steps) on 4 vCPUs (Intel Xeon 6975P-C), summing to 1.9 min.", "Our DFT code, r²SCAN single point (29 atoms, 5×5×5 k-mesh, light settings): 16 s on 4 vCPUs (AMD EPYC).", "Our DFT code, r²SCAN single point, 13 runs (spin-polarised): from 7 s (29 atoms, 5×5×5 k-mesh, light settings) to 4.7 min (116 atoms, 64 k-points) on 16 vCPUs (AMD EPYC), summing to 19 min.", "Our DFT code, r²SCAN single point, 2 runs (spin-polarised, light settings): 51 s (29 atoms, 5×5×5 k-mesh) and 62 min (116 atoms, 32 k-points) on 16 vCPUs (AMD EPYC).", "Our DFT code, r²SCAN relaxation, 4 runs (spin-polarised): from 43 s (29 atoms, 5×5×5 k-mesh, 6 steps) to 14 min (116 atoms, 24 k-points, 21 steps) on 16 vCPUs (AMD EPYC), summing to 24 min.", "Our DFT code, r²SCAN single point with band energies (29 atoms, 5×5×5 k-mesh, bands at 35 k-points): 19 s on 16 vCPUs (Intel Xeon).", "Our DFT code, r²SCAN single point with density of states (29 atoms, 4×4×4 k-mesh, 8×8×8 k-mesh for the density of states): 15 s on 16 vCPUs (AMD EPYC).", "Our DFT code, r²SCAN+SOC single point with density of states (29 atoms, 4×4×4 k-mesh, 8×8×8 k-mesh for the density of states): 9 s on one H100 GPU.", "Together these used 30 vCPU-hours and 21 s of an H100."]}}